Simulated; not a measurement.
{"formula": "KVOBr4", "space_group": "C2", "property": "relaxed structure and formation energy", "method": {"name": "r²SCAN+rVV10", "program": "dft", "known_error": "On layered crystals in our tests, it missed measured formation enthalpies by 0.08 eV per atom and volumes by 1.9% on average. Its competing phases and elements may have used any of our builds. Put on one zero, their energies agreed within 0.13 meV per atom in nine of ten, but about one magnetic run in fifty ended in another state."}, "notes": ["A learned potential took the relaxation's first steps, and DFT finished it. No distortion of lower symmetry was looked for, except any that an order of spins or orbitals brings, so the crystal may be unstable against one.", "The hull is built from a list of measured and predicted phases of these elements, in the same method. Most of those were relaxed by a learned potential and then loosely by DFT, which in a few left the potential's cell as it was.", "In our tests the cohesive energies of 22 transition metals missed by 0.4 eV per atom on average, and a compound carries its elements' errors in proportion.", "A label such as Br1 counts that element's sites, in the structure's order.", "The formation energy is relative to bcc K, bcc V, O₂ molecules and solid Br₂.", "Our list of phases has no other structure of this formula, so none was compared."], "caution": "Some of these results are doubtful; see the notes after them.", "structure": {"cell": {"a": 12.672, "b": 4.078, "c": 7.344, "beta": 107.56}, "sites": [["K", "2a", 0, 0, 0], ["V", "2b", 0, 0.4035, 0.5], ["O", "2b", 0, 0.0161, 0.5], ["Br", "4c", 0.139, 0.5045, 0.3399], ["Br", "4c", 0.1449, 0.5022, 0.8045]], "relaxed_in": "r²SCAN+rVV10", "before_relaxation": {"source": "a calculated one from the Alexandria database", "space_group": "C2", "cell": {"a": 14.012, "b": 4.549, "c": 7.38, "beta": 107.68}, "sites": [["K", "2a", 0, 0, 0], ["V", "2b", 0, 0.3993, 0.5], ["O", "2b", 0, 0.0452, 0.5], ["Br", "4c", 0.1271, 0.506, 0.3415], ["Br", "4c", 0.1302, 0.5042, 0.8044]]}}, "values": {"formation_energy_eV_per_atom": -1.503, "energy_above_hull_meV_per_atom": 15, "cohesive_energy_eV_per_atom": 3.59, "band_gap_eV": 0.97, "gap_is_direct": false, "least_direct_gap_eV": 1.04, "density_g_per_cm3": 3.91, "volume_Å3_per_atom": 25.85, "magnetic_order": "none", "dimensions_of_bonding": 2, "is_polar": true, "nearest_neighbours_Å": {"V–O": 1.58, "V–Br": 2.43, "K–Br": 3.28}, "neighbours": {"K": "8 Br at 3.28 to 3.35 Å [KBr₈ cube]", "V": "1 O at 1.58 Å and 4 Br (2 at 2.43 and 2 at 2.46 Å) [VOBr₄ square pyramid; 1 more O at 2.50 Å]", "O": "1 V at 1.58 Å", "Br1": "1 V at 2.43 Å and 2 K at 3.28 and 3.30 Å", "Br2": "1 V at 2.46 Å and 2 K at 3.34 and 3.35 Å"}, "shortest_distances_of_other_pairs_Å": {"K–O": 3.67}, "lowest_mixture_of_other_formulas": [{"formula": "VOBr2", "space_group": "Imm2", "share_of_atoms": 0.571, "formation_energy_eV_per_atom": -1.644, "structure_is_by_analogy": true}, {"formula": "KBr3", "space_group": "Pnma", "share_of_atoms": 0.286, "formation_energy_eV_per_atom": -1.036, "structure_is_by_analogy": true}, {"formula": "KBr", "space_group": "Fm-3m", "share_of_atoms": 0.143, "formation_energy_eV_per_atom": -1.979, "structure_is_from": "the Materials Project"}], "energy_above_that_mixture_meV_per_atom": 15}, "notes_on_the_results": {"notes": ["The strongest bonds, judged by their lengths, form layers, and the shortest contact between those is Br–Br at 3.69 Å.", "No lower state came from starting with parallel spins.", "The band gap is indirect, from a point near k = (0.92, 0.32, 0) to Γ. The least direct gap lies at a point near k = (0.58, 0, 0.01). Here k is in the reciprocal axes of the conventional cell.", "At its size, the gap in r²SCAN+rVV10 is typically 20 to 40% too narrow, by our tests, and can be under half the real one."]}, "run_times": {"relaxation_and_ground_state": ["The learned potential PET-OMat, first guess at the structure, which DFT may not use (7 atoms): 9 s on 4 vCPUs (AMD EPYC).", "r²SCAN+rVV10 single point, 4 runs (7 atoms): from 9 s (72 k-points, light settings) to 21 s (288 k-points) on 4 vCPUs (Intel Xeon), summing to 58 s.", "r²SCAN+rVV10 relaxation, 3 runs (7 atoms): from 5 s (108 k-points, 2 steps) to 12 s (225 k-points, 2 steps) on 16 vCPUs, summing to 23 s.", "r²SCAN+rVV10 single point with band energies (7 atoms, 135 k-points, bands at 216 k-points): 8 s on 16 vCPUs (AMD EPYC).", "r²SCAN+rVV10 single point with band energies (7 atoms, 135 k-points, bands at 24 k-points): 18 s on 4 vCPUs (Intel Xeon).", "Together these used 14 vCPU-minutes."]}}